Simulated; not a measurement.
{"step": "Ti(N(CH3)2)2Cl2* → Ti(CH3NCH2)(N(CH3)2)Cl2* + H*", "face": "C49-TiSi₂(021)", "about": "Part of a network of reactions for the thermal atomic layer deposition of TiSi2 on itself. The slab was cut from the crystal at rev-vdW-DF2's lattice (a = 3.537, b = 13.585, c = 3.572 Å), and is 8.6 Å thick, with its lowest 56% of atoms held and Si outermost. In rev-vdW-DF2 it had the lowest surface energy, by only 0.1%, of 34 endings of 9 low-index faces that aren't polar, each in its smallest cell, at chemical potentials midway between those of the film's equilibria with its two neighbouring solids. In rev-vdW-DF2's tests of this slab with Cl, CO and an adatom, a finer k-mesh than the energies' moved an energy of adsorption by up to 0.010 eV (0.7%), a wider cell (where the site was the same) by 0.01 eV (0.8%), and more held layers by 0.04 eV (3.3%), where the percentages are of those energies' mean size. By rev-vdW-DF2's static energies this ending would take up more Si even at the film's Si-poor limit, so a lone fragment here binds to a face that would probably be partly covered. The solid TiSi2 of a cycle's reactions is the usual form, against which this one's static energy is -0.015 eV an atom in rev-vdW-DF2. The film is taken to be this form of the crystal, though it may grow in another, or be amorphous.", "method": "Plane-wave PAW DFT in our DFT code. rev-vdW-DF2 made the structures and vibrations, from starts that learned potentials proposed, and r²SCAN+rVV10, optB88-vdW and RPBE are single points on those structures. optB88-vdW is close kin to rev-vdW-DF2, so their agreement shows little, and RPBE has no dispersion, so it binds large fragments too weakly. A star marks what is adsorbed. Each fragment is alone in its cell on a clean face, where a film that grows is crowded and rough. Energies are electronic, with no zero-point energy unless they say so. The slab is Ti30Si60, with its lowest 50 atoms held, in a cell of 1.36 nm² by 25 Å, with a dipole correction. Its k-mesh is 2×2 shifted for structures and 3×3 for energies, which are extrapolated from a Gaussian smearing of 0.2 eV. Each energy had a search for lower electronic states. rev-vdW-DF2's also tested for a magnet, and the other methods have spin only where it found one. Wavenumbers are with the slab held still, so by the reduced mass the stretch of a bond to one of its atoms is too low, by up to about half where that atom is much the lighter. Reactants and products are each at their lowest found, and apart, from runs that aren't among those timed here. For a metal complex that any cycle doses, a whole silane, H2, O2, O3 and N2O, that is only among the forms in which it lands from the gas. Free molecules and solids were relaxed in rev-vdW-DF2 too, in cells and meshes of their own, and each method has one cutoff for them and the slab. Atoms count as bonded within 1.22 times the sum of their covalent radii plus 0.1 Å, and hollows of different stacking aren't told apart.", "search": "The learned potential PET-MAD began 18 scans and 40 guesses with the bonds half made, and refined the lowest, which it also tried at 24 other places. Another learned potential climbed from 32 copies of the lowest tops. DFT tried 1 of the lowest paths, and a lower one may exist. Moves between sites and conformers are taken to be faster than the step. One calculator jumped between all these structures, which is the likely cause of any warning on its trajectory's energy.", "known_errors": ["Against 15 barriers of small molecules on Ru, Rh, Ir and NiAl, derived from measurements (three are those of functionals that match molecular beams, one of them RPBE), the mean absolute error was 0.41 eV (46% of the mean size) in rev-vdW-DF2, 0.50 (55%) in r²SCAN+rVV10, 0.35 (39%) in optB88-vdW and 0.16 (18%) in RPBE. On average rev-vdW-DF2 put the 7 from the gas 0.56 eV (77%) too low, the 5 splittings on the surface 0.29 eV (31%) too low and the 3 recombinations 0.28 eV (22%) too high. In rev-vdW-DF2, 29 differences between them of over 0.2 eV (0.87 on average) were 58% off, and 86% had the right sign. So rev-vdW-DF2 missed our pass mark (0.2 eV and 25%, with differences under 50% off and 85% right in sign). RPBE met it. Trends between faces are barely tested. No measured case had a halogen, a precursor or a large ligand, or was on Mo or a silicide.", "In all 26 whole reactions that were checked against tabulated enthalpies (of metal halides, carbonyls and RuO₄), all four methods put the way from the gaseous precursor to the film too far uphill, by a mean 1.6 to 1.9 eV a molecule (47% to 57% of the mean size). Their spread doesn't show this error, and how it's shared among the steps is unknown.", "A random 162 steps were searched again on PET-MAD alone, about three times as hard and from another seed. In rev-vdW-DF2 its top was over 0.1 eV lower (about 14% of a typical barrier) in 24, and that much higher in 11. Only 10 of the lower ones were converged saddles that lead to the products, and those were at most 0.5 eV lower.", "As a test of the program alone, VASP made r²SCAN+rVV10 single points on the same structures for 1099 steps of smaller fragments without spin. Its barriers differed from our DFT code's by a mean 0.004 eV (0.6% of their mean size), and by at most 0.03."], "outcome": "The top is a saddle that was converged on DFT's forces, with a negative curvature along its mode. DFT relaxations from its two sides gave the structures before and after it. Those could stop at 0.05 eV/Å, so either may be a shelf and no true minimum.", "top_above_the_reactants_eV": {"rev-vdW-DF2": 0.75, "r²SCAN+rVV10": 0.75, "optB88-vdW": 0.82, "RPBE": 1.04, "range": "0.29 eV, 35% of their mean size (0.07 eV without RPBE)"}, "top_above_the_free_molecule_eV": {"rev-vdW-DF2": -0.94, "r²SCAN+rVV10": -1.14, "optB88-vdW": -0.84, "RPBE": 1.36, "range": "2.50 eV, 234% of their mean size (0.30 eV without RPBE)", "signs": "differ, but only by RPBE's"}, "reaction_energy_eV": {"rev-vdW-DF2": -0.24, "r²SCAN+rVV10": -0.3, "optB88-vdW": -0.19, "RPBE": 0.13, "range": "0.43 eV, 200% of their mean size (0.11 eV without RPBE)", "signs": "differ, but only by RPBE's"}, "rates": {"about": "By transition-state theory, at kT/h over the highest in free energy of the top and the two sides, with no tunnelling, diffusion or count of equivalent paths. Where two fragments meet, a constant is per site, and is to be multiplied by both coverages. The adsorbate's atoms vibrate harmonically on a rigid slab, with imaginary modes and those under 50 cm⁻¹ raised to that, which understates the entropy of what is loosely bound.", "°C": [200, 300, 400], "forward": {"rev-vdW-DF2_zero_point_change_to_the_top_eV": -0.15, "rev-vdW-DF2_prefactor_over_the_top_at_300_°C_per_s": "2.5e+12", "log10_rate_constant_per_s": {"rev-vdW-DF2": [5.9, 7.1, 7.9], "r²SCAN+rVV10": [5.9, 7.1, 7.9], "optB88-vdW": [5.1, 6.4, 7.3], "RPBE": [2.9, 4.6, 5.8], "range": [3.0, 2.5, 2.1], "range_without_RPBE": [0.8, 0.7, 0.6]}}, "backward": {"rev-vdW-DF2_zero_point_change_to_the_top_eV": 0.0, "rev-vdW-DF2_prefactor_over_the_top_at_300_°C_per_s": "6.6e+12", "log10_rate_constant_per_s": {"rev-vdW-DF2": [2.3, 4.2, 5.5], "r²SCAN+rVV10": [1.7, 3.6, 5.0], "optB88-vdW": [2.0, 3.9, 5.3], "RPBE": [3.1, 4.9, 6.1], "range": [1.4, 1.3, 1.1], "range_without_RPBE": [0.6, 0.6, 0.5]}}, "from_the_gas": {"about": "Of an ideal gas that is trapped at every collision, and then either leaves or takes this step, on 15 sites a nm².", "collisions_per_site_and_s_at_10_Pa": [5600.0, 5100.0, 4700.0], "log10_chance_per_collision": {"rev-vdW-DF2": [0.0, -0.2, -1.0], "r²SCAN+rVV10": [0.0, 0.0, -0.1], "optB88-vdW": [0.0, -0.7, -1.7], "RPBE": [-22.5, -20.0, -18.2], "range": [22.5, 20.0, 18.1], "range_without_RPBE": [0.0, 0.7, 1.6]}}}, "in_rev-vdW-DF2": {"apart": {"Ti(N(CH3)2)2Cl2*": "Ti to 2 Si and 1 Ti; N to 1 Si (×2); Cl to 1 Si and 1 Ti", "Ti(CH3NCH2)(N(CH3)2)Cl2*": "Ti to 1 Si and 2 Ti; C to 1 Si; N to 1 Ti; N to 1 Si; Cl to 1 Si and 1 Ti", "H*": "H to 1 Si"}, "along_the_path": {"before": {"eV_against_the_top_on_the_structures_mesh": -0.65, "parting_C2–H3_Å": 1.1, "bonded": "Ti to 2 Si and 1 Ti; N to 1 Si (×2); Cl to 1 Si and 1 Ti"}, "top": {"eV_against_the_top_on_the_structures_mesh": 0.0, "parting_C2–H3_Å": 1.5, "bonded": "Ti to 2 Si and 2 Ti; H to 1 Ti; N to 1 Si (×2); Cl to 1 Si and 1 Ti"}, "after": {"eV_against_the_top_on_the_structures_mesh": -0.38, "parting_C2–H3_Å": 2.21, "bonded": "Ti to 1 Si and 1 Ti; H to 1 Ti; N to 1 Si (×2); Cl to 1 Si and 1 Ti"}}, "at_the_top": {"bonds_to_the_slab_Å": {"Ti1–Si(s)": [2.65, 3.13], "Ti1–Ti(s)": [2.94, 3.39], "H3–Ti(s)": [2.1], "N6–Si(s)": [1.83], "N15–Si(s)": [1.85], "Cl21–Si(s)": [2.3], "Cl21–Ti(s)": [2.65]}, "own_bonds_Å": {"Ti1–C2": 2.23, "Ti1–H3": 1.8, "Ti1–N6": 2.22, "C2–N6": 1.44, "N6–C7": 1.47, "Ti1–N15": 2.24, "C11–N15": 1.48, "N15–C16": 1.48, "Ti1–Cl20": 2.35, "Ti1–Cl21": 2.48}, "bader_charge_e": -1.52, "bader_charges_e": {"Ti1": 1.58, "C2": 0.11, "N6": -1.45, "C7": 0.31, "C11": 0.29, "N15": -1.39, "C16": 0.29, "Cl20": -0.62, "Cl21": -0.71}, "work_function_eV": {"clean": 4.95, "with_it": 4.58}, "d_band_centre_of_the_bonded_atoms_when_clean_eV": 1.01, "largest_move_of_a_slab_atom_Å": 0.41, "wavenumbers_cm-1": "936i 51 71 88 105 119 130 132 145 177 181 217 224 225 238 241 258 269 283 302 326 327 360 406 499 512 518 725 894 905 936 1009 1043 1066 1089 1099 1113 1125 1163 1186 1201 1375 1388 1403 1416 1424 1426 1435 1435 1435 1440 1577 2901 2904 2916 2920 2970 2989 2991 2992 3020 3025 3028", "structure_Å": "Ti1 0.00 0.00 1.54; C2 0.93 -1.98 1.99; H3 1.41 -0.98 0.99; H4 0.99 -1.94 3.09; H5 1.70 -2.65 1.57; N6 -0.41 -2.18 1.51; C7 -1.36 -2.84 2.43; H8 -2.38 -2.71 2.05; H9 -1.14 -3.91 2.51; H10 -1.29 -2.37 3.42; C11 0.48 2.98 2.64; H12 0.39 2.74 3.71; H13 1.06 3.92 2.52; H14 -0.53 3.13 2.23; N15 1.17 1.87 1.94; C16 2.45 1.61 2.61; H17 2.99 0.79 2.13; H18 2.26 1.34 3.66; H19 3.10 2.51 2.58; Cl20 -0.42 0.12 3.85; Cl21 -2.33 0.79 1.24; Ti(s) 1.34 -0.43 -1.04; Ti(s) -1.34 1.81 -1.00; Si(s) -0.52 -2.48 -0.29; Si(s) 1.13 1.92 0.09; Si(s) -3.22 -0.29 -0.58"}}, "notes": ["In RPBE the reactant lies above the free molecule at this structure, so that method's rates here mean little."], "run_times": ["a search for a fragment's poses with the learned potential PET-MAD (111 atoms): 1,266 s on 16 vCPUs (AMD EPYC).", "a search for a step's saddles with the learned potential PET-MAD (111 atoms): 2,531 s on 16 vCPUs (Intel Xeon).", "rev-vdW-DF2 search for a saddle and its ends in our DFT code, with the learned potential PET-MAD choosing the steps (111 atoms): 530 s on 16 vCPUs (AMD EPYC).", "rev-vdW-DF2 relaxation of a slab in our DFT code (90 atoms): 52 s on 16 vCPUs (Intel Xeon).", "rev-vdW-DF2 single point on a slab in our DFT code, with a search for lower electronic states, 3 runs (90 to 111 atoms): 31 to 494 s each on 16 vCPUs (AMD EPYC, Intel Xeon).", "r²SCAN+rVV10 single point on a slab in our DFT code, with a search for lower electronic states, 2 runs (90 to 111 atoms): 119 to 610 s each on 16 vCPUs (AMD EPYC, Intel Xeon).", "optB88-vdW single point on a slab in our DFT code, with a search for lower electronic states, 2 runs (90 to 111 atoms): 33 to 59 s each on 16 vCPUs (AMD EPYC).", "RPBE single point on a slab in our DFT code, with a search for lower electronic states, 2 runs (90 to 111 atoms): 41 to 44 s each on 16 vCPUs (AMD EPYC).", "searches for saddles and their ends with a learned potential, and not DFT (111 atoms): 22 s on one shared H100.", "rev-vdW-DF2 force constants of an adsorbate by finite differences in our DFT code, 4 runs (111 atoms): 503 to 1,746 s each on 16 vCPUs (AMD EPYC, Intel Xeon)."]}